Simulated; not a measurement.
{"formula": "TlCuPdF5", "space_group": "Imma", "property": "electric field gradients and quadrupole couplings", "method": {"name": "r²SCAN+U (U = 3 eV on Cu)", "program": "dft", "known_error": "In our tests on 74 crystals, none a known magnet or with a U, 83 quadrupole couplings lay typically 10% from the measured ones, but small ones can be far off, and in four salts with nearly degenerate d orbitals Fe's Mössbauer splittings were mostly 1.6 to 3 times too large."}, "notes": ["The gradients are for atoms at rest. Vzz is the tensor's principal value of largest size. A coupling is the size of eQVzz/h, for the isotope's tabulated quadrupole moment Q (Stone, IAEA, INDC(NDS)-0833, 2021). A site's number counts its element's sites in the structure's order.", "Spin–orbit coupling is left out, which can move the gradients at and beside Tl. In our tests it moved some heavy elements' by next to nothing, and Bi's in Bi₂Se₃ by over half.", "We haven't compared a gradient at Tl with measurement, so the known error doesn't cover it.", "The gradients are those of the magnetic state, whose order, uneven filling of the orbitals or slight distortion can give a site a gradient or an asymmetry that the structure's symmetry forbids. Where it makes a site's atoms differ, the largest is given. An NQR line leaves out the hyperfine field of that order, which would split it.", "The remaining notes are on the crystal's structure and ground state.", "In our tests on five chlorides and bromides, the gap in r²SCAN with a U was up to 1.5 eV too narrow. We have tested no fluoride, whose gap may be several eV too narrow.", "r²SCAN+U can choose the wrong magnetic order, or give one to a crystal that really has none.", "Where Cu is beyond divalent, the gap and the moments can be false: r²SCAN with a U gave both to LaCuO₃, whose films are paramagnetic metals (Wang et al., arXiv:2504.07369, 2025)."], "caution": "The crystal's structure or ground state is in some doubt; see the notes after the results.", "values": {"sites": {"Tl": {"Vzz_1e21_V_per_m2": 8.44, "asymmetry": 0.7}, "Cu": {"Vzz_1e21_V_per_m2": 29.2, "asymmetry": 0.05, "Vzz_axis": "towards a neighbouring F", "isotope": "63Cu", "quadrupole_coupling_size_MHz": 156, "highest_NQR_line_MHz": 77.8}, "Pd": {"Vzz_1e21_V_per_m2": null}, "F1": {"Vzz_1e21_V_per_m2": 13.5, "asymmetry": 0.18}, "F2": {"Vzz_1e21_V_per_m2": 13.8, "asymmetry": 0.39}}}, "structure": {"cell": {"a": 6.309, "b": 7.235, "c": 10.85}, "sites": [["Tl", "4e", 0, 0.25, 0.5849], ["Cu", "4a", 0, 0, 0], ["Pd", "4c", 0.25, 0.25, 0.25], ["F", "4e", 0, 0.25, 0.9444], ["F", "16j", 0.2467, 0.0579, 0.1207]], "relaxed_in": "r²SCAN+U (U = 3 eV on Cu)", "starting_structure": "a calculated one, made by putting other elements into a structure from the Materials Project or the Crystallography Open Database and relaxing it with the learned potential PET-OMat"}, "ground_state": {"method": "r²SCAN+U", "program": "dft", "energy_above_hull_meV_per_atom": 19, "magnetic_order": "antiferromagnetic"}, "notes_on_the_results": {"notes": ["In 10²¹ V/m², Vzz comes out as −29.1 (asymmetry 0.02) at Pd. That isn't given as a value, since it's what is left of large parts that cancel, on which our codes have disagreed.", "Among the atoms of Cu, Vzz lies along 2 different directions.", "By Löwdin's projections, Cu's d orbitals hold 9.14 electrons, and dxy + dx²−y² − (dxz + dyz)/2 − dz² is +0.80, with z along the axis of Vzz. These counts move charge from anions to cations, so they compare only between sites with like neighbours, and to about 0.03 electron. A positive imbalance makes Vzz more positive, but uneven p orbitals, which aren't counted, often outweigh it.", "The remaining notes are on the crystal's structure and ground state.", "The electrons with a U may settle in several states, and this is the lowest that a search found in this cell."]}, "run_times": {"this_property": ["r²SCAN+U single point with electric field gradients (16 atoms, 144 k-points, spin-polarised): 14 s on 16 vCPUs (AMD EPYC).", "r²SCAN+U single point (16 atoms, 144 k-points, spin-polarised): 28 s on 16 vCPUs (AMD EPYC).", "Together these used 11 vCPU-minutes."]}}